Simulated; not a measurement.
{"formula": "Ni12Sn3Ge", "space_group": "P4/mmm", "property": "plasma frequency and Fermi velocity", "method": {"name": "r²SCAN", "program": "The DFT code and BoltzTraP2 26.3.1", "known_error": "In our tests on 28 metals, its plasma frequencies missed the measured ones by 13% in the median and were mostly too high, most of all in the magnets Fe and FeSn, at 1.7 and 2.6 times the measured."}, "notes": ["BoltzTraP2 interpolated the bands from 112 irreducible k-points. The sums over the Fermi surface are at 300 K, without spin–orbit coupling. The plasma frequency is Drude's, unscreened. All electrons are taken to have one mean free path λ, which isn't calculated. Correlations that make electrons heavier are left out.", "These are the figures of the magnetic order that is given, and can change much with that order."], "caution": "The crystal's structure or ground state is in some doubt; see the notes after the results.", "values": {"plasma_frequency_eV": 1.75, "rms_fermi_velocity_1e5_m_per_s": 1.88, "resistivity_times_mean_free_path_1e-16_ohm_m2": 36.9, "lowest_plasma_frequency_eV": 1.49, "highest_plasma_frequency_eV": 1.87, "resistivity_times_mean_free_path_along_best_axis_1e-16_ohm_m2": 30.7, "resistivity_times_mean_free_path_along_worst_axis_1e-16_ohm_m2": 62.0, "spin_polarisation_of_current_percent": 17}, "structure": {"cell": {"a": 3.658, "c": 14.547}, "sites": [["Ni", "1a", 0, 0, 0], ["Ni", "1b", 0, 0, 0.5], ["Ni", "2g", 0, 0, 0.2561], ["Ni", "4i", 0, 0.5, 0.1279], ["Ni", "4i", 0, 0.5, 0.3849], ["Sn", "1c", 0.5, 0.5, 0], ["Sn", "2h", 0.5, 0.5, 0.2554], ["Ge", "1d", 0.5, 0.5, 0.5]], "relaxed_in": "r²SCAN", "starting_structure": "a calculated one from the Alexandria database"}, "ground_state": {"method": "r²SCAN", "program": "dft", "energy_above_hull_meV_per_atom": 9, "magnetic_order": "ferromagnetic", "kind_of_order_is_decided_in_this_method": false}, "notes_on_the_results": {"notes": ["The plasma frequency is 1.87 eV in the ab plane and 1.49 along c, with a root mean square of 1.75.", "The resistivity times λ is 30.7 × 10⁻¹⁶ Ω m² in the ab plane and 62.0 along c, with a harmonic mean of 36.9.", "The mean plasma frequency is 1.34 eV for the majority spin and 1.13 eV for the minority spin, which add in squares. In these sums the two spins have 0.09 and 0.31 states per eV and atom, with root-mean-square velocities of 2.99 and 1.38 × 10⁵ m/s. With one relaxation time, the current's spin polarisation is 17%, in favour of the majority spin.", "The remaining notes are on the crystal's structure and ground state.", "The magnetic order is undecided, since the lowest states are too close to rank with confidence. DFT often gives a metal weak moments that the real one lacks, so this one's may not be real."]}, "run_times": {"this_property": ["r²SCAN single point with band energies, 4 runs (16 atoms, 1,296 k-points, spin-polarised): from 55 s (bands at 160 k-points) to 2.3 min (bands at 112 k-points) on 16 vCPUs, summing to 6.4 min.", "BoltzTraP2, band interpolation and Boltzmann transport, 2 runs (16 atoms, 30 bands): 6 s (56 irreducible k-points) and 6 s (112 irreducible k-points) on 4 vCPUs (AMD EPYC).", "Together these used 1.7 vCPU-hours."]}}